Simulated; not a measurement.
{"formula": "Mg3Ag6Ga", "space_group": "P2_1/m", "property": "orbital make-up of the electronic states", "method": {"name": "r²SCAN, with Löwdin's projections of the states", "program": "our DFT code", "known_error": "In our tests on 61 crystals, our DFT code and VASP agreed within 0.05 eV on a centre and 1 point on a share nine times in ten, but another choice of orbitals often changes a share by 10 to 60% of itself, and typically moves a centre by 0.1 eV, or by 0.3 for an early metal's d and 0.7 for a metal's p."}, "notes": ["Our DFT code projects the states on free atoms' orbitals, made orthogonal by Löwdin's method, and our own script averages over energy, so counts and shares are approximate.", "A shell's centre is the mean energy of the middle 80% of its filled states, over all its element's atoms, and its marks are the means around their 10% and 90% points. Its count includes its share of the bonds, so a formally empty shell has one too.", "Energies are from the Fermi level, and states are counted down to −12 eV, or −17 for Ga 4s and Ga 4p. A shell may have gaps between its marks, so its centre is a mean and needn't be a level. Weight in a distant band can pull a mark far out, and the centre too.", "Densities of states are of both spins, and are converged to about 5%, except beside narrow peaks and in dips. Those at the Fermi level are averaged over about 0.1 eV, so beside a steep edge they take in its tail."], "caution": "Some of these results are doubtful; see the notes after them.", "values": {"filled_shells": {"Ag 4d": {"electrons_per_atom": 9.9, "centre_eV": -5.28, "lower_mark_eV": -6.2, "upper_mark_eV": -4.2}, "Ga 4s": {"electrons_per_atom": 1.5, "centre_eV": -6.25, "lower_mark_eV": -9.1, "upper_mark_eV": -1.2}, "Ga 4p": {"electrons_per_atom": 2.8, "centre_eV": -3.28, "lower_mark_eV": -6.8, "upper_mark_eV": -0.6}}, "states_at_the_fermi_level_per_eV_per_atom": 0.26, "mean_states_per_eV_per_atom_in_ranges_from_the_fermi_level": {"−1.5 to 0 eV": 0.29, "−0.3 to 0 eV": 0.27, "0 to 0.3 eV": 0.27, "0 to 1.5 eV": 0.26}, "shares_at_the_fermi_level_percent": {"Ga 4p": 16, "Ag 4d": 8, "Ga 4s": 5, "the rest": 71}, "states_at_the_fermi_level_per_eV_per_atom_of_its_element": {"Ag 4d": 0.034, "Ga 4s": 0.13, "Ga 4p": 0.42}}, "structure": {"cell": {"a": 7.833, "b": 4.731, "c": 10.078, "beta": 110.04}, "sites": [["Mg", "2e", 0.0511, 0.25, 0.3872], ["Mg", "2e", 0.2678, 0.25, 0.9895], ["Mg", "2e", 0.8545, 0.25, 0.7841], ["Ag", "2e", 0.1578, 0.25, 0.6833], ["Ag", "2e", 0.3653, 0.25, 0.2915], ["Ag", "2e", 0.5526, 0.25, 0.8698], ["Ag", "2e", 0.6635, 0.25, 0.1718], ["Ag", "2e", 0.7487, 0.25, 0.4808], ["Ag", "2e", 0.9686, 0.25, 0.0839], ["Ga", "2e", 0.4513, 0.25, 0.5854]], "relaxed_in": "r²SCAN", "starting_structure": "a calculated one from the Alexandria database"}, "ground_state": {"method": "r²SCAN", "program": "our DFT code", "energy_above_hull_meV_per_atom": 17, "magnetic_order": "none"}, "notes_on_the_results": {"notes": ["Within 1.5 eV of the Fermi level the density of states, per eV and atom and averaged over about 0.1 eV, is highest (0.32) at −0.90 eV. Within 1.5 eV of the Fermi level it is lowest (0.21) at the upper end of that range.", "The rest of the states lies in shells that aren't named, such as most elements' outer s, or in no orbital, as between the atoms. At the Fermi level it is so large that the named shells are a poor description. Most metals' empty p shells aren't projected on, so their neighbours' counts and shares take in part of that weight."]}, "run_times": {"this_property": ["Our DFT code, r²SCAN single point with density of states (20 atoms, 160 k-points, 882-point k-mesh for the density of states): 59 s on 16 vCPUs (AMD EPYC)."]}}